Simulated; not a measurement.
{"formula": "Sr3Pt4Ge4", "space_group": "Immm", "property": "relaxed structure and formation energy", "method": {"name": "r²SCAN", "program": "our DFT code", "known_error": "On alloys and other crystals with few anions or none in our tests, it missed measured formation enthalpies by 0.05 eV per atom and volumes by 1.5% on average. Its competing phases and elements may have used any of our builds. Put on one zero, their energies agreed within 0.13 meV per atom in nine of ten, but about one magnetic run in fifty ended in another state."}, "notes": ["A learned potential took the relaxation's first steps, and DFT finished it. No distortion of lower symmetry was looked for, except any that an order of spins or orbitals brings, so the crystal may be unstable against one.", "The values with spin–orbit coupling rest on a further run, with no atom moved. All the others leave it out. In our tests on six compounds, our DFT code and VASP differed by 0.01 eV per atom on average in the coupling's effect on the formation energy.", "The hull is built from a list of measured and predicted phases of these elements, in the same method. Most of those were relaxed by a learned potential and then loosely by DFT, which in a few left the potential's cell as it was.", "In our tests the cohesive energies of 22 transition metals missed by 0.4 eV per atom on average, and a compound carries its elements' errors in proportion.", "The states at the Fermi level are averaged over about 0.1 eV.", "A label such as Sr1 counts that element's sites, in the structure's order.", "The formation energy is relative to fcc Sr (ferromagnetic in r²SCAN, unlike the real metal; the moments lower that metal by about 8 meV per Sr atom), fcc Pt and diamond Ge.", "Our list of phases has no other structure of this formula, so none was compared."], "values": {"formation_energy_eV_per_atom": -0.897, "energy_above_hull_meV_per_atom": 36, "cohesive_energy_eV_per_atom": 4.86, "band_gap_eV": 0.0, "states_at_fermi_level_per_eV_per_atom": 0.39, "unenhanced_sommerfeld_coefficient_mJ_per_K2_per_mol_of_atoms": 0.93, "density_g_per_cm3": 9.21, "volume_Å3_per_atom": 21.86, "magnetic_order": "none", "formation_energy_with_spin_orbit_eV_per_atom": -0.873, "band_gap_with_spin_orbit_eV": 0.0, "states_at_fermi_level_with_spin_orbit_per_eV_per_atom": 0.39, "dimensions_of_bonding": 3, "is_polar": false, "nearest_neighbours_Å": {"Ge–Ge": 2.47, "Pt–Ge": 2.49, "Sr–Ge": 3.27, "Sr–Pt": 3.32}, "neighbours": {"Sr1": "4 Pt at 3.32 Å and 8 Ge at 3.35 Å", "Sr2": "6 Ge (2 at 3.27 and 4 at 3.38 Å) and 8 Pt (2 at 3.32, 4 at 3.33 and 2 at 3.46 Å) [1 more Ge at 3.85 Å]", "Pt1": "4 Ge (2 at 2.53 and 2 at 2.55 Å), 4 Pt at 3.12 Å and 4 Sr (2 at 3.32 and 2 at 3.46 Å)", "Pt2": "3 Ge at 2.49 Å and 6 Sr (2 at 3.32 and 4 at 3.33 Å)", "Ge1": "1 Ge at 2.47 Å, 2 Pt at 2.49 Å and 6 Sr (2 at 3.27 and 4 at 3.35 Å)", "Ge2": "5 Pt (1 at 2.49, 2 at 2.53 and 2 at 2.55 Å) and 4 Sr at 3.38 Å [1 more Sr at 3.85 Å]"}, "lowest_mixture_of_other_formulas": [{"formula": "SrPtGe", "space_group": "P2_13", "share_of_atoms": 0.545, "formation_energy_eV_per_atom": -0.996, "structure_is_from": "the Materials Project"}, {"formula": "SrPt2Ge2", "space_group": "P2_1/c", "share_of_atoms": 0.455, "formation_energy_eV_per_atom": -0.858, "structure_is_by_analogy": true}], "energy_above_that_mixture_meV_per_atom": 36}, "structure": {"cell": {"a": 4.341, "b": 4.462, "c": 24.833}, "sites": [["Sr", "2a", 0, 0, 0], ["Sr", "4j", 0.5, 0, 0.1461], ["Pt", "4i", 0, 0, 0.2471], ["Pt", "4j", 0.5, 0, 0.4011], ["Ge", "4i", 0, 0, 0.4503], ["Ge", "4j", 0.5, 0, 0.301]], "relaxed_in": "r²SCAN", "before_relaxation": {"source": "a calculated one from the Open Quantum Materials Database", "space_group": "Immm", "cell": {"a": 4.386, "b": 4.486, "c": 24.878}, "sites": [["Sr", "2a", 0, 0, 0], ["Sr", "4j", 0.5, 0, 0.1466], ["Pt", "4i", 0, 0, 0.2482], ["Pt", "4j", 0.5, 0, 0.4008], ["Ge", "4i", 0, 0, 0.4501], ["Ge", "4j", 0.5, 0, 0.3002]]}}, "notes_on_the_results": {"notes": ["The relaxed crystal is itself among the listed phases, one from OQMD.", "No lower state came from starting with parallel or opposed spins."]}, "run_times": {"relaxation_and_ground_state": ["The learned potential PET-MAD, first guess at the structure, which DFT may not use (11 atoms): 14 s on 4 vCPUs (AMD EPYC).", "Our DFT code, r²SCAN single point, 9 runs (11 atoms): from 14 s (128 k-points, light settings) to 34 s (400 k-points) on 4 vCPUs (AMD EPYC), summing to 3.3 min.", "Our DFT code, r²SCAN single point, 4 runs (22 atoms, spin-polarised, light settings): from 19 s (64 k-points) to 30 s (120 k-points) on 16 vCPUs (AMD EPYC), summing to 96 s.", "Our DFT code, r²SCAN relaxation, 2 runs (11 atoms): 15 s (200 k-points, 5 steps) and 17 s (400 k-points, 4 steps) on 16 vCPUs (AMD EPYC).", "Our DFT code, r²SCAN single point with band energies (11 atoms, 200 k-points, bands at 171 k-points): 23 s on 16 vCPUs (AMD EPYC).", "Our DFT code, r²SCAN single point with density of states (11 atoms, 147 k-points, 1,176-point k-mesh for the density of states): 18 s on 16 vCPUs (AMD EPYC).", "Our DFT code, r²SCAN+SOC single point with density of states (11 atoms, 147 k-points, 1,176-point k-mesh for the density of states): 63 s on 16 vCPUs (AMD EPYC).", "Together these used 76 vCPU-minutes."]}}